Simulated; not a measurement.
{"formula": "KNaSe", "space_group": "Pnma", "property": "effective masses", "method": {"name": "r²SCAN+rVV10 without spin–orbit coupling or phonons, as the bare bands' conductivity masses, averaged over each edge's carriers at 300 K", "program": "The DFT code and BoltzTraP2 26.3.1", "known_error": "In our tests against HSE06 with spin–orbit coupling, r²SCAN's mean masses were 8% off for the electrons of 12 semiconductors and 13% off for the holes of nine, which were mostly too light."}, "notes": ["A carrier's mass is the harmonic mean over directions.", "The distance to the next band is the least at one k-point, among the states within 0.1 eV of the edge.", "The remaining notes are on the crystal's structure and ground state.", "The gap in r²SCAN+rVV10 is typically 20 to 30% too narrow, by our tests."], "values": {"electron_mass_mₑ": 0.27, "electron_masses_by_direction_mₑ": {"along c": 0.26, "along a": 0.27, "along b": 0.28}, "electron_density_of_states_mass_mₑ": 0.26, "effective_density_of_conduction_states_at_300_K_per_cm3": 3.4e+18, "conduction_bottom_at": "Γ", "distance_to_the_next_conduction_band_eV": 1.45, "hole_mass_mₑ": 2.3, "hole_masses_by_direction_mₑ": {"along a": 1.4, "along c": 2.9, "along b": 3.6}, "hole_density_of_states_mass_mₑ": 2.6, "effective_density_of_valence_states_at_300_K_per_cm3": 1.1e+20, "valence_top_at": "Γ", "distance_to_the_next_valence_band_eV": 0.0}, "structure": {"cell": {"a": 8.005, "b": 4.789, "c": 8.571}, "sites": [["K", "4c", 0.0108, 0.25, 0.1867], ["Na", "4c", 0.1471, 0.25, 0.5758], ["Se", "4c", 0.2801, 0.25, 0.8958]], "relaxed_in": "r²SCAN+rVV10", "starting_structure": "a measured one from the Crystallography Open Database"}, "ground_state": {"method": "r²SCAN+rVV10", "program": "dft", "energy_above_hull_meV_per_atom": 0, "magnetic_order": "none"}, "run_times": {"this_property": ["r²SCAN+rVV10 single point with band energies, 6 runs (12 atoms, 45 k-points): from 7 s (bands at 40 k-points) to 16 s (bands at 320 k-points) on 16 vCPUs (AMD EPYC), summing to 70 s.", "BoltzTraP2, band interpolation and Boltzmann transport (12 atoms, 9 bands, 439 irreducible k-points): 11 s on 4 vCPUs (AMD EPYC).", "Together these used 19 vCPU-minutes."]}}